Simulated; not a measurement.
{"material": "amorphous Sn₇₄Hf₂₆ oxide", "nominal_atomic_percent": {"Hf": 8.67, "O": 66.67, "Sn": 24.67}, "how_its_cells_were_made": "The learned potential PET-MAD-S 1.6 cooled 6 melts of about 102 atoms (starting temperature 4000 to 4400 K) at 89 to 96 K/ps, with its pressure corrected to DFT's, to 45% of their starting temperature, and then to 300 K in a few ps. VASP, in r²SCAN+rVV10 without spin, then relaxed each glass's atoms and volume at 0 K. Springs kept the hot anions from pairing. So fast a quench leaves more disorder than a real glass has, and the composition may really crystallise or unmix.", "cell": "Number 5 of 6. One cell's values scatter about the glass's.", "atoms_in_the_cell": {"Hf": 9, "O": 68, "Sn": 25}, "structure": {"method": "A learned potential's quench, last relaxed in r²SCAN+rVV10 by our DFT code.", "cubic_cell_side_angstrom": 10.829, "positions_angstrom": {"Hf": [[9.85, 1.3, 7.68], [1.64, 1.33, 5.54], [10.46, 9.7, 4.6], [8.35, 6.97, 3.29], [4.12, 5.52, 2.18], [8.13, 1.25, 4.85], [0.59, 7.02, 7.16], [3.79, 2.1, 0.74], [2.58, 7.18, 10.44]], "O": [[4.09, 4.91, 8.38], [8.76, 6.07, 1.59], [6.8, 4.53, 9.73], [9.46, 6.08, 7.64], [2.97, 2.45, 9.59], [4.43, 7.71, 9.15], [3.17, 10.56, 5.35], [7.37, 8.62, 2.63], [7.51, 7.43, 9.91], [1.06, 9.5, 1.34], [4.13, 10.73, 8.26], [1.19, 0.88, 7.55], [0.7, 0.58, 10.46], [0.11, 2.66, 1.56], [4.83, 1.31, 2.39], [8.84, 5.67, 4.81], [1.93, 9.11, 9.39], [3.02, 3.91, 1.36], [8.39, 9.93, 4.79], [6.2, 2.19, 4.6], [4.03, 5.76, 10.82], [7.67, 4.25, 7.05], [2.45, 3.3, 6.55], [6.15, 9.69, 0.69], [6.92, 7.11, 4.79], [3.3, 2.1, 4.48], [4.94, 8.32, 6.17], [7.34, 0.82, 2.94], [9.62, 10.43, 8.73], [4.19, 7.29, 3.37], [1.59, 8.48, 4.01], [9.74, 10.69, 2.56], [9.64, 4.97, 10.36], [2.34, 6.53, 1.6], [10.18, 0.7, 5.73], [5.98, 10.82, 5.77], [0.42, 7.29, 0.35], [9.11, 9.05, 0.26], [10.04, 3.16, 6.71], [2.86, 4.8, 3.82], [7.82, 8.26, 6.93], [3.64, 0.24, 10.75], [6.22, 6.28, 7.95], [6.51, 10.02, 8.75], [5.99, 2.19, 9.01], [10.1, 7.96, 9.0], [0.09, 4.95, 2.89], [5.93, 6.55, 1.41], [0.56, 5.56, 5.92], [8.85, 2.55, 9.11], [7.89, 1.15, 6.95], [5.0, 2.56, 6.75], [7.95, 3.37, 1.44], [10.82, 8.64, 6.22], [2.61, 7.38, 6.46], [10.03, 7.98, 3.32], [1.78, 6.13, 8.78], [8.89, 2.93, 4.12], [5.11, 9.57, 3.76], [2.3, 1.59, 2.05], [3.88, 8.51, 0.61], [1.01, 0.21, 3.93], [5.05, 5.25, 6.01], [0.82, 2.85, 4.44], [5.63, 2.91, 0.72], [0.5, 3.48, 8.95], [8.01, 0.82, 0.09], [5.33, 4.27, 3.26]], "Sn": [[5.87, 3.99, 7.88], [7.33, 2.58, 10.45], [8.0, 10.34, 1.54], [0.62, 0.6, 1.86], [8.24, 9.01, 8.73], [9.58, 4.25, 8.38], [5.88, 0.84, 7.57], [2.35, 0.52, 9.15], [4.7, 0.68, 4.27], [2.28, 4.0, 8.42], [3.37, 8.55, 4.88], [5.35, 8.43, 2.07], [9.33, 6.93, 10.65], [9.71, 4.2, 1.46], [0.13, 9.48, 10.24], [1.67, 3.5, 2.77], [10.24, 4.2, 4.97], [5.86, 6.26, 10.15], [0.95, 7.71, 2.32], [6.68, 9.0, 5.35], [7.74, 6.19, 6.5], [4.83, 9.65, 9.95], [6.4, 2.68, 2.64], [4.33, 6.73, 7.28], [4.02, 3.81, 5.19]]}}, "density": {"method": "The volume that VASP's r²SCAN+rVV10 gave after the learned potential's quench.", "known_error": "It was 4% from the measured density (root mean square) in 45 oxide glasses and dense films.", "g_per_cm3": 7.4}, "thermal_conductivity": {"method": "Calculated by the harmonic theory of Allen and Feldman, in r²SCAN+rVV10 without spin, by our plane-wave PAW DFT code. That relaxed the cell's atoms again at its volume, to 0.003 eV/Å, and found its force constants by perturbation theory, at 500 eV and Γ. They were interpolated to 4×4×4 wavevectors, with the long-ranged forces of the Born charges. A mode's diffusivity sums its couplings to the others by the heat flux, and we gave that sum's delta function a Gaussian's standard deviation of 1.1 meV, which is four spacings of the lower half of the modes. The modes have Bose–Einstein statistics, and the structure is frozen at every temperature. Anharmonicity, the long free paths of sound waves, any electrons' heat and a film's interfaces are left out.", "known_error": "It usually reads low, and it failed its check on films. For about 55 bulk oxide glasses at room temperature, it gave a median 0.8 of the measured value, and 0.65 to 1.1 for eight in ten. About a quarter of those were measured as diffusivities, which we multiplied by our own heat capacities. For 19 oxide and nitride films the median was 0.8 too, but that range was 0.5 to 1.6, and it predicted the changes between one laboratory's films no better than assuming none. In–Zn and In–Ga–Zn oxides read 0.45 to 0.75, and no oxide of Hf or Zr could be checked. Other temperatures are nearly unchecked, and the cold values can be much lower still, as Si₃N₄'s was at 100 K.", "at_300_k_w_per_m_k": 0.838, "along_x_y_and_z_at_300_k_w_per_m_k": [0.849, 0.85, 0.814], "by_temperature_w_per_m_k": {"100 K": 0.423, "150 K": 0.581, "200 K": 0.696, "250 K": 0.779, "300 K": 0.838, "400 K": 0.912, "500 K": 0.953, "600 K": 0.977}}, "dielectric_response": {"method": "Perturbation theory in r²SCAN+rVV10 by our DFT code, on a shifted 2×2×2 mesh, with the ions' part from the harmonic modes at Γ. One soft mode can dominate that part in a cell.", "known_error": "These weren't themselves checked against measurements. In 356 oxide cells both constants were a median 2% above those of a method in VASP, whose static constant erred by about 25% against measured oxides. That one was 1.6 to 1.8 times too high for five of nine films with much La or Zr, and only 0.4 to 0.6 of the four highest measured constants, those of Nb₂O₅, SrTa₂O₆, LaLuO₃ and a bismuth borate.", "electronic_dielectric_constant": 4.3, "static_dielectric_constant": 16.8, "mean_born_charges_e": {"Hf": 5.03, "O": -2.2, "Sn": 4.17}}, "run_times": ["r²SCAN+rVV10 relaxation, perturbation theory with a field and Allen–Feldman sums in our DFT code (102 atoms): 637 s on 16 vCPUs (AMD EPYC)."]}